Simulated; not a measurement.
{"formula": "In2AlN3", "space_group": "Cmc2_1", "property": "self-trapping of a carrier as a small polaron", "of": {"carrier": "hole"}, "method": {"name": "r²SCAN supercell at one k-point, searched from several distortions in PBEsol, with the carrier's self-interaction avoided by taking its energy from an orbital of the distorted, neutral cell and its forces from a run with a twentieth of it", "program": "VASP 6.6.1, with our DFT code for the permittivities", "known_error": "In 34 cases in oxides and halides, of which only three were free holes, it agreed with measurement on whether a carrier traps itself."}, "notes": ["A starting distortion around a single atom was calculated for N, and for no other element.", "The remaining notes are on the crystal's structure and ground state.", "The gap in r²SCAN is typically 20 to 30% too narrow, by our tests."], "values": {"trapping_energy_eV": 0.0}, "structure": {"cell": {"a": 10.206, "b": 5.874, "c": 5.442}, "sites": [["In", "8b", 0.1619, 0.1736, 0], ["Al", "4a", 0, 0.341, 0.4976], ["N", "4a", 0, 0.3681, 0.1487], ["N", "8b", 0.1512, 0.1817, 0.601]], "relaxed_in": "r²SCAN", "starting_structure": "a calculated one from the Alexandria database"}, "ground_state": {"method": "r²SCAN", "program": "our DFT code", "energy_above_hull_meV_per_atom": 12, "magnetic_order": "none"}, "notes_on_the_results": {"notes": ["The supercell has 72 atoms, and its images lie 10.2 Å apart. In that cell, at one mean-value k-point, away from Γ, VASP relaxed two starting distortions with PBEsol, in which none bound the hole, and then the likeliest of them with r²SCAN. In r²SCAN, at that k-point, the undistorted cell's highest filled orbital is 84% on N and 15% on In, counting only what lies within spheres about the atoms.", "No self-trapped hole was found. From the likeliest starting structure it spread too far to count as localised in both functionals, even when the forces that it exerts on the atoms were artificially increased. So the trapping energy is given as 0. A large polaron, wider than the cell, isn't ruled out."]}, "run_times": {"this_property": ["Our DFT code, r²SCAN single point (12 atoms, 72 k-points): 8 s on 4 vCPUs (Intel Xeon Platinum 8259CL).", "Our DFT code, r²SCAN DFPT Γ-point phonons, permittivity and Born charges with their ground state (12 atoms, 144 k-points, 576-point k-mesh for the density and further k-points of its own for the field's response): 8.1 min on 4 vCPUs (Intel Xeon 6975P-C).", "pydefect, finite-size charge corrections, 3 runs: 2 s each on 4 vCPUs (Intel Xeon), summing to 6 s."]}}